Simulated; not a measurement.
{"formula": "Li3ScU2S6", "space_group": "C2/m", "property": "band gap", "method": {"name": "HSE06, without phonons or spin–orbit coupling", "program": "dft", "known_error": "We have no test on such magnets, and in our tests on four magnetic dioxides of actinides HSE06 missed the measured gap by 0.3 eV on average."}, "notes": ["The least direct gap is taken within one spin.", "HSE06 with spin–orbit coupling isn't set up here for magnets.", "Spin–orbit coupling, which is left out, splits a partly filled f shell, and may change this gap markedly.", "Coordinates of k are in the reciprocal axes of the conventional cell.", "The remaining notes are on the crystal's structure and ground state.", "A partly filled 5f shell has several states in r²SCAN, and a calculation can end in one that is up to 0.1 eV per atom above the lowest, with another gap and another ranking of the magnetic orders.", "The ground state's moments on uranium are the spins alone, without the orbital moments that spin–orbit coupling brings. The real moments on uranium, and their order, may be quite different, or they may vanish.", "r²SCAN puts the filled 5f levels of uranium too high and the empty ones too low, which can close a gap, and then makes its magnetic order unreliable.", "r²SCAN can give a metal moments that are too large, or that the real one lacks, and can choose the wrong order."], "caution": "The crystal's structure or ground state is in some doubt; see the notes after the results.", "structure": {"cell": {"a": 6.738, "b": 11.732, "c": 6.562, "beta": 109.43}, "sites": [["Li", "2a", 0, 0, 0], ["Li", "4g", 0, 0.3479, 0], ["Sc", "2d", 0, 0.5, 0.5], ["U", "4h", 0, 0.1681, 0.5], ["S", "4i", 0.2632, 0, 0.7474], ["S", "8j", 0.2395, 0.3427, 0.7515]], "relaxed_in": "r²SCAN", "starting_structure": "a calculated one from the Alexandria database"}, "values": {"band_gap_eV": 0.34, "gap_type": "indirect", "valence_top_at": "zone-boundary point k = (0, 0, 0.5)", "conduction_bottom_at": "zone-boundary point k = (0, 1, 0)", "least_direct_gap_eV": 0.42, "least_direct_gap_at": "zone-boundary point k = (0, 1, 0)", "band_gap_with_spin_orbit_eV": null}, "ground_state": {"method": "r²SCAN", "program": "dft", "energy_above_hull_meV_per_atom": 45, "band_gap_eV": 0.0, "band_gap_with_spin_orbit_eV": 0.0, "magnetic_order": "ferromagnetic", "kind_of_order_is_decided_in_this_method": false}, "notes_on_the_results": {"notes": ["Both edges belong to the majority spin.", "The remaining notes are on the crystal's structure and ground state.", "The magnetic order is undecided, since an order that lay near or below parallel spins in rougher runs has no final run on this structure.", "The ground state's bands, in r²SCAN, touch or overlap only slightly, and that functional can close a real gap.", "Spin–orbit coupling takes the ground state's density of states at the Fermi level from 0.12 to 0.08 per eV per atom."]}, "run_times": {"this_property": ["HSE06 single point with band energies, 3 runs (12 atoms, 4×4×4 k-mesh, bands at 7 k-points, spin-polarised): 19 to 86 min each on 16 vCPUs, summing to 2.4 h.", "PBEsol+U single point, 2 runs (12 atoms, 18 k-points, spin-polarised): 34 s to 11 min each on 4 vCPUs (Intel Xeon).", "PBEsol+U search for the lowest filling of the orbitals (12 atoms, 18 k-points, spin-polarised, light settings): 95 s on 4 vCPUs (Intel Xeon).", "Together these used 40 vCPU-hours."]}}